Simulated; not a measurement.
{"film": "borophosphosilicate glass with three B and two P to 14 Si", "guest": "Mo", "charge": "+1", "method": "Plane-wave PAW DFT in our DFT code, at Γ, in fixed periodic cells with one added atom of the guest. Many starts were proposed by a learned potential, and r²SCAN found every structure here, with a cutoff of 330 eV, coarse grids and a held total spin. Energies are single points at those structures, with a free spin and the program's search for lower electronic states, in r²SCAN, r²SCAN+rVV10 and PBEsol at 570 eV, and in HSE06 and DD-PBE0 at 510 eV. (The cutoffs are smooth, and the program's warnings quote their upper ends, 10% higher.) Another method may prefer another site, spin or path than r²SCAN's. DD-PBE0 is PBE0 with 1/ε∞ of exact exchange, here 0.46. A full shell with a wide gap was tested for a magnetic state only in r²SCAN. There is no spin–orbit coupling, and no thermal or zero-point term. A cell's highest filled and lowest empty Kohn–Sham levels are given where they lie at the guest, shifted for its images, which can put them outside the gap.", "cells": "The film is modelled by 5 periodic cells, with no surface, which were chosen from 12 for a low energy and a wide gap. Each was built from chosen groups, with no dangling bond, by Wooten, Winer and Weaire's bond switching on our own rough springs, at a chosen 2.18 g/cm³, so its chemistry is assumed, and a deposited film has more defects. The learned potential PET-MAD-S 1.6 then relaxed each, with or without a brief anneal, and kept whichever of 40 or more local disturbances lowered it, and r²SCAN+rVV10 relaxed it to zero stress. This record uses 2 of them.", "check_against_measurements": "This film and charge haven't been checked. In the method's main check, which it missed, singly charged ions' barriers in SiO₂ and As₂Se₃ were about a quarter too low. Six looser comparisons were from 56% too low to 31% too high, and four disputed or doubtful measurements were missed by factors of 2 to 9.", "known_errors": "Cells' barriers scatter by a median 21% of their mean. A missed chain leaves a barrier too high, and a missed site too low. Searched twice as hard from another seed, 11 barriers under 2.8 eV moved by a mean of 7% (37% at worst). Higher ones are usually too high: 11 moved by a mean of 12% (39% at worst), mostly downwards. The RPA, at r²SCAN's structures, differed from 113 full shells' barriers by a mean of 4%, and VASP's r²SCAN from 14 barriers by 1%. In cells four times as large, 9 barriers at charge +1 moved by a mean of 1.4%, and 3 other saddles weren't found again. Real films have rarer and deeper traps, and other defects, than a few small cells do.", "film_alone": {"atoms_in_a_cell": {"Si": 28, "B": 6, "P": 4, "O": 75}, "density_g_per_cm3": 2.26, "r²SCAN_permittivity_at_Γ_as_a_median_of_three_cells": {"static": 3.95, "optical": 2.19}, "gap_at_Γ_eV": {"r²SCAN": 5.89, "r²SCAN+rVV10": 5.76, "PBEsol": 5.25, "HSE06": 7.01, "DD-PBE0": 9.91}}, "definitions": "A cell's barrier is the highest top on the lowest chain of hops found that takes the guest from its lowest site to a site at least 10 Å away, and counts from the lowest site. The search, in r²SCAN, pulled the guest from the low sites in many directions, ran elastic bands between some of them, converged the saddles that mattered, and relaxed to both sides of each. The other methods were run only at the first site and r²SCAN's one or two highest tops, so they can miss their own highest. It's that atom's own barrier, with no field and no other defect. The charge is the whole cell's, and the barrier has no correction for its images. The film's strain energy is that of its atoms as they stand, with the guest taken away, over the untouched film. Its lasting change compares the last site with the first, each emptied and relaxed. Two of the film's atoms count as bonded up to 0.33 Å over their covalent radii's sum, unless both are Si, Ge, B or P and they share two or more N, O or C neighbours. A bond is listed as broken or made only if their distance also changes by over 0.5 Å, and a metal's contacts with metals, Si or Ge aren't listed.", "this_charge's_mean_energy_over_the_stablest_at_mid-gap_eV": {"HSE06": 0.0}, "mean_barrier_eV": {"r²SCAN": 2.33, "r²SCAN+rVV10": 2.29, "PBEsol": 2.22, "HSE06": 2.24, "DD-PBE0": 2.02}, "methods_spread_percent_of_r²SCAN's": 13, "methods_agree_on_the_cells'_order": false, "rates": {"about": "log₁₀ of the rate a second of such a move, from each method's mean barrier, with an assumed prefactor of 10¹³ a second, no field, and the film and the charge unchanged. An error of 0.2 eV is 1.5 powers of ten at 400 °C.", "100 °C": {"r²SCAN": -18.5, "r²SCAN+rVV10": -17.9, "PBEsol": -17.0, "HSE06": -17.3, "DD-PBE0": -14.3, "r²SCAN's_slowest_and_fastest_cells": [-23.2, -13.7]}, "400 °C": {"r²SCAN": -4.4, "r²SCAN+rVV10": -4.1, "PBEsol": -3.6, "HSE06": -3.8, "DD-PBE0": -2.1, "r²SCAN's_slowest_and_fastest_cells": [-7.0, -1.8]}}, "by_cell": {"cell 1": {"search": "171 pulls and 5 bands met 50 sites and 10 converged saddles, in 7,256 force calls, of which the last 4,064 gained little or nothing.", "barrier_eV": {"r²SCAN": 1.98, "r²SCAN+rVV10": 1.95, "PBEsol": 1.74, "HSE06": 2.05, "DD-PBE0": 2.13}, "r²SCAN": {"lowest_site": {"film's_bonds_changed": "none", "neighbours_Å": "O 2.14, O 2.15, O 2.71", "guest's_Bader_charge_e": 0.93, "cell's_moment_μB": 5.0, "guest's_Hirshfeld_moment_μB": 4.35, "highest_filled_level": {"over_the_film's_valence_edge_eV": 2.79, "share_on_the_guest": 0.72}, "film's_strain_energy_eV": 0.36, "atoms_within_3.6_Å_of_the_guest_xyz": "O -0.47 1.33 -1.61; O 0.41 -1.83 1.06; O -1.81 -1.66 -1.13; O 2.93 0.88 -0.34; O 0.40 -2.04 -2.52; O 0.72 1.66 2.84; O 2.67 -1.53 -1.42; Si -1.19 -1.86 -2.62; P 0.24 -3.30 0.96; O 0.09 3.41 0.81; O -1.75 2.17 2.16; P -0.98 2.44 -2.43"}, "highest_top": {"distance_from_the_lowest_site_Å": 9.8, "film's_bonds_changed_since_then": "none", "neighbours_Å": "O 2.19, O 2.27, O 2.35", "guest's_Bader_charge_e": 0.91, "cell's_moment_μB": 5.0, "guest's_Hirshfeld_moment_μB": 4.21, "highest_filled_level": {"over_the_film's_valence_edge_eV": 2.67, "share_on_the_guest": 0.72}, "film's_strain_energy_eV": 0.81}, "hops": [{"neighbours_at_the_top_Å": "O 2.11, O 2.55, O 2.71, O 2.78", "neighbours_there_Å": "O 2.12, O 2.26", "guest_moves_Å": 3.4, "film's_largest_move_Å": 0.5}, {"neighbours_at_the_top_Å": "O 2.31", "neighbours_there_Å": "O 2.09, O 2.31, O 2.69", "guest_moves_Å": 3.7, "film's_largest_move_Å": 0.5, "lesser_sites_passed": 2}, {"neighbours_at_the_top_Å": "O 2.19, O 2.27, O 2.35", "neighbours_there_Å": "O 2.11, O 2.26, O 2.35, B 2.52", "guest_moves_Å": 4.4, "film's_largest_move_Å": 1.4, "lesser_sites_passed": 3}], "film's_bonds_changed_at_the_end": "none", "lasting_change_in_the_film_eV": 0.0}}, "cell 2": {"search": "4 paths that a learned potential proposed, 156 pulls (24 of them drawing together atoms of the film that had lost a bond) and 11 bands met 117 sites and 23 converged saddles, in 11,900 force calls, of which the last 4,497 gained little or nothing.", "barrier_eV": {"r²SCAN": 2.68, "r²SCAN+rVV10": 2.64, "PBEsol": 2.7, "HSE06": 2.42, "DD-PBE0": 1.9}, "r²SCAN": {"lowest_site": {"guest's_Bader_charge_e": 2.11, "cell's_moment_μB": 1.0, "guest's_Hirshfeld_moment_μB": 0.85, "highest_filled_level": {"over_the_film's_valence_edge_eV": 1.02, "share_on_the_guest": 0.25}, "lowest_empty_level": {"over_the_film's_valence_edge_eV": 2.73, "share_on_the_guest": 0.69}, "film's_strain_energy_eV": 10.87}, "highest_top": {"distance_from_the_lowest_site_Å": 8.4, "film's_bonds_changed_since_then": {"made": {"P–O": 1}}, "neighbours_Å": "O 1.72, O 2.02, O 2.18, O 2.19, O 2.79", "guest's_Bader_charge_e": 1.73, "cell's_moment_μB": 3.0, "guest's_Hirshfeld_moment_μB": 2.41, "highest_filled_level": {"over_the_film's_valence_edge_eV": 1.99, "share_on_the_guest": 0.62}, "lowest_empty_level": {"over_the_film's_valence_edge_eV": 3.16, "share_on_the_guest": 0.62}, "film's_strain_energy_eV": 8.45}, "hops": [{"top_is": "the highest point of a pull or a band, as no saddle converged", "neighbours_there_Å": "O 1.66, O 2.10, P 2.39, O 2.70", "guest_moves_Å": 0.9, "film's_largest_move_Å": 1.4}, {"neighbours_at_the_top_Å": "O 1.65, O 2.29, O 2.41, O 2.47", "neighbours_there_Å": "O 1.66, O 2.17, O 2.25, O 2.31", "guest_moves_Å": 4.5, "film's_largest_move_Å": 2.1, "lesser_sites_passed": 2}, {"neighbours_at_the_top_Å": "O 1.72, O 2.02, O 2.18, O 2.19, O 2.79", "neighbours_there_Å": "O 1.81, O 2.10, O 2.16, O 2.22, O 2.27, O 2.35", "guest_moves_Å": 4.3, "film's_largest_move_Å": 5.1, "lesser_sites_passed": 3}, {"neighbours_there_Å": "O 1.76, O 1.88, O 2.06, O 2.14, P 2.49, O 2.57", "guest_moves_Å": 0.8, "film's_largest_move_Å": 1.1}, {"top_is": "the highest point of a pull or a band, as no saddle converged", "neighbours_there_Å": "O 1.69, O 1.92, O 2.11, O 2.19, P 2.46, O 2.60", "guest_moves_Å": 0.4, "film's_largest_move_Å": 0.6}, {"top_is": "the highest point of a pull or a band, as no saddle converged", "neighbours_at_the_top_Å": "O 1.65, O 1.85, O 2.10, P 2.43", "neighbours_there_Å": "O 1.65, O 1.90, O 1.93, P 2.47", "guest_moves_Å": 1.0, "film's_largest_move_Å": 1.1}], "film's_bonds_changed_at_the_end": {"broken": {"P–O": 2}, "made": {"P–O": 2}}, "lasting_change_in_the_film_eV": 0.32}}}, "doubts": ["Some of these results are doubtful; see the notes after them."], "notes_on_the_results": {"doubts": ["At the highest top in cell 2, the state in r²SCAN, r²SCAN+rVV10, HSE06 and DD-PBE0 has a moment of about 3 μB, but the structure was found with 1."]}, "run_times": ["further relaxations at one charge, in r²SCAN at the searches' cutoff, in our DFT code, 2 runs (114 atoms): 220 to 315 s each on one H100.", "a stretch of the search for hops, in r²SCAN at the searches' cutoff, in our DFT code, 3 runs (114 atoms): 933 to 2,026 s each on one H100.", "bands that could complete a lower chain, in r²SCAN at the searches' cutoff, in our DFT code, 2 runs (114 atoms): 39 to 186 s each on one H100.", "single points in r²SCAN, with the search for lower states, in our DFT code, 6 runs (113 to 114 atoms): 42 to 2,105 s each on 8 vCPUs (AMD EPYC, Intel Xeon).", "single points in r²SCAN, then r²SCAN+rVV10, then PBEsol, with the search for lower states, in our DFT code, 4 runs (114 atoms): 187 to 361 s each on 8 vCPUs (AMD EPYC).", "single points in HSE06, then DD-PBE0, with the search for lower states, in our DFT code, 4 runs (114 atoms): 35 to 42 s each on one H100.", "relaxations of the film with the guest taken out, in r²SCAN at the searches' cutoff, in our DFT code, 2 runs (113 atoms): 915 to 1,129 s each on 4 vCPUs (AMD EPYC 9755, Intel Xeon).", "searches for saddles and their ends with a learned potential, and not DFT, 2 runs (114 atoms): 424 to 583 s each on one shared H100.", "saddles from proposed paths, in r²SCAN at the searches' cutoff, in our DFT code (114 atoms): 910 s on one H100."]}